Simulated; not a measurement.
{"formula": "SrAu3Ge2", "space_group": "C2/m", "property": "relaxed structure and formation energy", "method": {"name": "r²SCAN", "program": "dft", "known_error": "On alloys and other crystals with few anions or none in our tests, it missed measured formation enthalpies by 0.05 eV per atom and volumes by 1.5% on average. Its competing phases and elements may have used any of our builds. Put on one zero, their energies agreed within 0.13 meV per atom in nine of ten, but about one magnetic run in fifty ended in another state."}, "notes": ["A learned potential took the relaxation's first steps, and DFT finished it. No distortion of lower symmetry was looked for, except any that an order of spins or orbitals brings, so the crystal may be unstable against one.", "The values with spin–orbit coupling rest on a further run, with no atom moved. All the others leave it out.", "The hull is built from a list of measured and predicted phases of these elements, in the same method. Most of those were relaxed by a learned potential and then loosely by DFT, which in a few left the potential's cell as it was.", "In our tests the cohesive energies of 22 transition metals missed by 0.4 eV per atom on average, and a compound carries its elements' errors in proportion.", "The states at the Fermi level are averaged over about 0.1 eV.", "A label such as Au1 counts that element's sites, in the structure's order.", "The formation energy is relative to fcc Sr (ferromagnetic in r²SCAN, unlike the real metal; the moments lower that metal by about 8 meV per Sr atom), fcc Au and diamond Ge.", "Our list of phases has no other structure of this formula, so none was compared."], "values": {"formation_energy_eV_per_atom": -0.399, "energy_above_hull_meV_per_atom": 63, "cohesive_energy_eV_per_atom": 3.7, "band_gap_eV": 0.0, "states_at_fermi_level_per_eV_per_atom": 0.37, "unenhanced_sommerfeld_coefficient_mJ_per_K2_per_mol_of_atoms": 0.87, "density_g_per_cm3": 10.67, "volume_Å3_per_atom": 21.38, "magnetic_order": "none", "formation_energy_with_spin_orbit_eV_per_atom": -0.402, "band_gap_with_spin_orbit_eV": 0.0, "states_at_fermi_level_with_spin_orbit_per_eV_per_atom": 0.37, "dimensions_of_bonding": 3, "is_polar": false, "nearest_neighbours_Å": {"Au–Ge": 2.51, "Ge–Ge": 2.54, "Sr–Au": 3.25}, "neighbours": {"Sr": "8 Au at 3.25 to 3.73 Å and 7 Ge at 3.31 to 3.55 Å", "Au1": "3 Ge (2 at 2.57 and 1 at 2.60 Å), 7 Au at 3.02 to 3.38 Å and 2 Sr at 3.33 and 3.57 Å", "Au2": "4 Ge (1 at 2.51, 1 at 2.66 and 2 at 2.98 Å), 5 Au (1 at 2.96, 2 at 3.08 and 2 at 3.11 Å) and 3 Sr (2 at 3.25 and 1 at 3.73 Å)", "Au3": "3 Ge (1 at 2.58 and 2 at 2.61 Å), 1 Au at 2.96 Å and 3 Sr (2 at 3.33 and 1 at 3.47 Å) [4 more Au at 3.35 to 3.38 Å]", "Ge1": "6 Au (4 at 2.51 to 2.61 and 2 at 2.98 Å) and 3 Sr (1 at 3.31 and 2 at 3.38 Å)", "Ge2": "1 Ge at 2.54 Å, 4 Au (2 at 2.57, 1 at 2.58 and 1 at 2.66 Å) and 4 Sr (2 at 3.43 and 2 at 3.55 Å)"}, "lowest_mixture_of_other_formulas": [{"formula": "SrAu3Ge", "space_group": "P4/nmm", "share_of_atoms": 0.833, "formation_energy_eV_per_atom": -0.554, "structure_is_from": "the Materials Project"}, {"formula": "Ge", "share_of_atoms": 0.167}], "energy_above_that_mixture_meV_per_atom": 63}, "structure": {"cell": {"a": 16.701, "b": 4.47, "c": 7.543, "beta": 114.36}, "sites": [["Sr", "4i", 0.1521, 0, 0.0759], ["Au", "4i", 0.0444, 0, 0.3616], ["Au", "4i", 0.3184, 0, 0.5905], ["Au", "4i", 0.3803, 0, 0.2749], ["Ge", "4i", 0.1887, 0, 0.677], ["Ge", "4i", 0.489, 0, 0.8231]], "relaxed_in": "r²SCAN", "before_relaxation": {"source": "a calculated one from the Alexandria database", "space_group": "C2/m", "cell": {"a": 16.887, "b": 4.543, "c": 7.599, "beta": 115.12}, "sites": [["Sr", "4i", 0.1522, 0, 0.0798], ["Au", "4i", 0.0393, 0, 0.3584], ["Au", "4i", 0.3168, 0, 0.5849], ["Au", "4i", 0.3805, 0, 0.2711], ["Ge", "4i", 0.1871, 0, 0.6762], ["Ge", "4i", 0.4873, 0, 0.8213]]}}, "notes_on_the_results": {"notes": ["No lower state came from starting with parallel spins."]}, "run_times": {"relaxation_and_ground_state": ["The learned potential PET-MAD, first guess at the structure, which DFT may not use (12 atoms): 10 s on 4 vCPUs (AMD EPYC).", "r²SCAN single point, 2 runs (12 atoms): 12 s (135 k-points, light settings) and 31 s (45 k-points, spin-polarised) on 4 vCPUs.", "r²SCAN single point, 3 runs (12 atoms): from 10 s (135 k-points, spin-polarised, light settings) to 13 s (384 k-points) on 16 vCPUs (AMD EPYC), summing to 33 s.", "r²SCAN relaxation (12 atoms, 160 k-points, 8 steps): 20 s on 16 vCPUs (AMD EPYC).", "r²SCAN single point with band energies (12 atoms, 200 k-points, bands at 282 k-points): 20 s on 16 vCPUs (AMD EPYC).", "r²SCAN single point with density of states (12 atoms, 80 k-points, 640-point k-mesh for the density of states): 15 s on 16 vCPUs (AMD EPYC).", "r²SCAN+SOC single point with density of states (12 atoms, 80 k-points, 640-point k-mesh for the density of states): 2.7 min on 16 vCPUs (Intel Xeon).", "Together these used 70 vCPU-minutes."]}}